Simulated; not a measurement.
{"formula": "PbIn2S4", "space_group": "Pnma", "property": "Bader charges", "method": {"name": "r²SCAN, with Bader's analysis of the density", "program": "our DFT code", "known_error": "In our tests on over 100 crystals, our DFT code's and VASP's mean charges of an element differed by 0.01 e in the median, and by about 0.3 e at most, in perchlorates, where our DFT code's match a calculation with all the electrons."}, "notes": ["A Bader charge is not an oxidation state: in a salt it's usually smaller, and in an alloy it also counts how the atoms share the space.", "Our own script averages the atoms' charges, and gives any maximum of the density on a bond between two like atoms of a non-metal or metalloid to those atoms.", "The values leave out spin–orbit coupling.", "The remaining notes are on the crystal's structure and ground state.", "With spin–orbit coupling a gap in r²SCAN is usually too narrow, so it needn't be nearer the real one than the gap without."], "caution": "The crystal's structure or ground state is in some doubt; see the notes after the results.", "structure": {"cell": {"a": 11.902, "b": 3.867, "c": 13.746}, "sites": [["Pb", "4c", 0.2541, 0.25, 0.1621], ["In", "4c", 0.0689, 0.25, 0.3872], ["In", "4c", 0.0802, 0.25, 0.9018], ["S", "4c", 0.0882, 0.25, 0.5724], ["S", "4c", 0.2946, 0.25, 0.8363], ["S", "4c", 0.3768, 0.25, 0.528], ["S", "4c", 0.4629, 0.25, 0.2807]], "relaxed_in": "r²SCAN", "starting_structure": "a measured one from the Crystallography Open Database"}, "values": {"mean_charges_e": {"Pb": 1.14, "In": 1.45, "S": -1.01}, "mean_basin_volumes_Å3": {"Pb": 23.4, "In": 15.3, "S": 26.0}}, "ground_state": {"method": "r²SCAN", "program": "our DFT code", "energy_above_hull_meV_per_atom": 0, "magnetic_order": "none"}, "notes_on_the_results": {"notes": ["The remaining notes are on the crystal's structure and ground state.", "The crystal's relaxation moved far from the starting structure.", "Learned potentials relaxed some other structures of this formula and put them higher, and DFT didn't calculate them, so one may still be lower.", "Spin–orbit coupling narrows the gap in r²SCAN little, if at all. In our tests on such compounds of Pb, Bi or Po, that gap was typically 20 to 30% narrower than HSE06's, which may itself be too wide."]}, "run_times": {"this_property": ["Our DFT code, r²SCAN single point with Bader charges (28 atoms, 56 k-points): 17 s on 16 vCPUs (AMD EPYC)."]}}